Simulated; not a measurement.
{"formula": "Ba2CuAuN", "space_group": "P4/mmm", "property": "electric field gradients and quadrupole couplings", "method": {"name": "r²SCAN+rVV10", "program": "dft", "known_error": "These runs use's own PAW data, which differ from the ground state's."}, "notes": ["The gradients are for atoms at rest. Vzz is the tensor's principal value of largest size. A coupling is the size of eQVzz/h, for the isotope's tabulated quadrupole moment Q (Stone, IAEA, INDC(NDS)-0833, 2021).", "Spin–orbit coupling is left out, which can move the gradients at and beside Au. In our tests it moved some heavy elements' by next to nothing, and Bi's in Bi₂Se₃ by over half."], "caution": "Some of these results are doubtful; see the notes after them.", "structure": {"cell": {"a": 5.673, "c": 3.709}, "sites": [["Ba", "2e", 0, 0.5, 0.5], ["Cu", "1a", 0, 0, 0], ["Au", "1c", 0.5, 0.5, 0], ["N", "1b", 0, 0, 0.5]], "relaxed_in": "r²SCAN+rVV10", "starting_structure": "a calculated one from the Alexandria database"}, "values": {"sites": {"Ba": {"Vzz_1e21_V_per_m2": -29.0, "asymmetry": 0.47, "isotope": "137Ba", "quadrupole_coupling_size_MHz": 166, "highest_NQR_line_MHz": 85.8}, "Cu": {"Vzz_1e21_V_per_m2": -8.56, "asymmetry": 0.0, "isotope": "63Cu", "quadrupole_coupling_size_MHz": 45.5, "highest_NQR_line_MHz": 22.8}, "Au": {"Vzz_1e21_V_per_m2": -7.08, "asymmetry": 0.0, "Vzz_axis": "along c (towards a neighbouring Au)", "isotope": "197Au", "quadrupole_coupling_size_MHz": 93.6, "highest_NQR_line_MHz": 46.8}, "N": {"Vzz_1e21_V_per_m2": 3.47, "asymmetry": 0.0, "isotope": "14N", "quadrupole_coupling_size_MHz": 1.72, "highest_NQR_line_MHz": 1.29}}}, "ground_state": {"method": "r²SCAN+rVV10", "program": "dft", "energy_above_hull_meV_per_atom": 74, "magnetic_order": "none"}, "notes_on_the_results": {"notes": ["By Löwdin's projections in the DFT code, Au's d orbitals hold 9.72 electrons, and dxy + dx²−y² − (dxz + dyz)/2 − dz² is 0.00, with z along the axis of Vzz. These counts move charge from anions to cations, so they compare only between sites with like neighbours, and to about 0.03 electron. A positive imbalance makes Vzz more positive, but uneven p orbitals, which aren't counted, often outweigh it.", "The gradient at Au is less sure than the known error says. Those of linear gold(I) were 11 to 38% too small, and those of square-planar gold(III) up to 1.9 mm/s off, most of all where the measured one is near zero.", "At Ba, Cu and N, a coarser mesh of k-points may change the gradient by up to a quarter, or by 0.04 × 10²¹ V/m² where it is small."]}, "run_times": {"this_property": ["r²SCAN+rVV10 single point with electric field gradients (5 atoms, 3,200 k-points): 17 s on 4 vCPUs (Intel Xeon).", "r²SCAN+rVV10 single point with electric field gradients on a coarser k-mesh as a check (5 atoms, 1,536 k-points): 20 s on 4 vCPUs (Intel Xeon).", "r²SCAN+rVV10 single point (5 atoms, 720 k-points): 41 s on 4 vCPUs (Intel Xeon).", "Together these used 5.2 vCPU-minutes."]}}